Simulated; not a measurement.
{"formula": "Mg2HfIn", "space_group": "P4/mmm", "property": "relaxed structure and formation energy", "method": {"name": "r²SCAN", "program": "dft", "known_error": "On alloys and other crystals with few anions or none in our tests, it missed measured formation enthalpies by 0.05 eV per atom and volumes by 1.5% on average. Its competing phases and elements may have used any of our builds. Put on one zero, their energies agreed within 0.13 meV per atom in nine of ten, but about one magnetic run in fifty ended in another state."}, "notes": ["A learned potential took the relaxation's first steps, and DFT finished it. No distortion of lower symmetry was looked for, except any that an order of spins or orbitals brings, so the crystal may be unstable against one.", "The values with spin–orbit coupling rest on a further run, with no atom moved. All the others leave it out.", "The hull is built from a list of measured and predicted phases of these elements, in the same method. Most of those were relaxed by a learned potential and then loosely by DFT, which in a few left the potential's cell as it was.", "In our tests the cohesive energies of 22 transition metals missed by 0.4 eV per atom on average, and a compound carries its elements' errors in proportion.", "The states at the Fermi level are averaged over about 0.1 eV.", "The formation energy is relative to hcp Mg, hcp Hf and tetragonal In.", "Our list of phases has no other structure of this formula, so none was compared."], "values": {"formation_energy_eV_per_atom": -0.136, "energy_above_hull_meV_per_atom": 2, "cohesive_energy_eV_per_atom": 3.18, "band_gap_eV": 0.0, "states_at_fermi_level_per_eV_per_atom": 0.4, "unenhanced_sommerfeld_coefficient_mJ_per_K2_per_mol_of_atoms": 0.94, "density_g_per_cm3": 6.75, "volume_Å3_per_atom": 21.02, "magnetic_order": "none", "formation_energy_with_spin_orbit_eV_per_atom": -0.138, "band_gap_with_spin_orbit_eV": 0.0, "states_at_fermi_level_with_spin_orbit_per_eV_per_atom": 0.4, "dimensions_of_bonding": 3, "is_polar": false, "nearest_neighbours_Å": {"Hf–In": 3.06, "Mg–Mg": 3.06}, "neighbours": {"Mg": "4 Mg at 3.06 Å, 4 Hf at 3.12 Å and 4 In at 3.12 Å [cuboctahedron]", "Hf": "4 In at 3.06 Å and 8 Mg at 3.12 Å [cuboctahedron]", "In": "4 Hf at 3.06 Å and 8 Mg at 3.12 Å [cuboctahedron]"}, "lowest_mixture_of_other_formulas": [{"formula": "Mg3In", "space_group": "Pm-3m", "share_of_atoms": 0.5, "formation_energy_eV_per_atom": -0.111, "structure_is_from": "the Materials Project"}, {"formula": "Hf2In", "space_group": "I4/mmm", "share_of_atoms": 0.375, "formation_energy_eV_per_atom": -0.22, "structure_is_by_analogy": true}, {"formula": "Mg", "share_of_atoms": 0.125}], "energy_above_that_mixture_meV_per_atom": 2}, "structure": {"cell": {"a": 4.325, "c": 4.495}, "sites": [["Mg", "2e", 0, 0.5, 0.5], ["Hf", "1a", 0, 0, 0], ["In", "1c", 0.5, 0.5, 0]], "relaxed_in": "r²SCAN", "before_relaxation": {"source": "a calculated one from the Alexandria database", "space_group": "P4/mmm", "cell": {"a": 4.343, "c": 4.518}, "sites": [["Mg", "2e", 0, 0.5, 0.5], ["Hf", "1a", 0, 0, 0], ["In", "1c", 0.5, 0.5, 0]]}}, "notes_on_the_results": {"notes": ["No lower state came from starting with parallel or opposed spins."]}, "run_times": {"relaxation_and_ground_state": ["The learned potential PET-MAD, first guess at the structure, which DFT may not use (4 atoms): 13 s on 4 vCPUs (AMD EPYC).", "r²SCAN single point, 12 runs: from 5 s (4 atoms, 360 k-points, light settings) to 17 s (8 atoms, 192 k-points, spin-polarised, light settings) on 4 vCPUs (AMD EPYC), summing to 2.0 min.", "r²SCAN relaxation (4 atoms, 432 k-points, 5 steps): 11 s on 4 vCPUs (AMD EPYC).", "r²SCAN relaxation (4 atoms, 2,420 k-points, 4 steps): 12 s on 16 vCPUs (AMD EPYC).", "r²SCAN single point with band energies (4 atoms, 588 k-points, bands at 249 k-points): 11 s on 4 vCPUs (AMD EPYC).", "r²SCAN single point with density of states (4 atoms, 13×13×13 k-mesh): 15 s on 4 vCPUs (AMD EPYC).", "r²SCAN+SOC single point with density of states (4 atoms, 13×13×13 k-mesh): 17 s on 16 vCPUs (AMD EPYC).", "Together these used 19 vCPU-minutes."]}}